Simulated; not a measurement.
{"formula": "CuNi2O4", "space_group": "Fd-3m", "property": "magnetic moments under pressure", "method": {"name": "r²SCAN+U (U = 2.4 eV on Ni), from cells of slightly less and more volume with the shape and atoms relaxed, at 0 K", "program": "dft", "known_error": "In our tests of r²SCAN on three strongly magnetic metals, the net moment's fall with pressure was within 12% of the measured one in two of them, but three times too small in YFe₂, and in 29 crystals whose d ln m/d ln V was 1 or more, another meta-GGA found no magnetic order in half, and typically differed by a factor of two in the rest."}, "notes": ["The remaining notes are on the crystal's structure and ground state.", "r²SCAN binds monovalent Cu in oxides too weakly against divalent Cu and the metal, by about 0.1 eV for each Cu atom in our test against measurement. So it makes Cu₂O unstable against CuO and Cu, though the real one is stable.", "r²SCAN+U can choose the wrong magnetic order, or give one to a crystal that really has none."], "caution": "The crystal's structure or ground state is in some doubt; see the notes after the results.", "values": {"log_moment_slope_with_log_volume": 1.23, "hydrostatic_bulk_modulus_GPa": 189}, "structure": {"origin_choice": 2, "cell": {"a": 8.162}, "sites": [["Cu", "8a", 0.125, 0.125, 0.125], ["Ni", "16d", 0.5, 0.5, 0.5], ["O", "32e", 0.2602, 0.2602, 0.2602]], "relaxed_in": "r²SCAN+U (U = 2.4 eV on Ni)", "starting_structure": "a calculated one from the Materials Project"}, "ground_state": {"method": "r²SCAN+U", "program": "dft", "energy_above_hull_meV_per_atom": 28, "magnetic_order": "ferrimagnetic"}, "notes_on_the_results": {"notes": ["With 2% less and more volume (steps of 0.02 in ln V), and the shape and atoms relaxed, in the same magnetic order, the pressure changes by +3.95 and −3.60 GPa, which is a bulk modulus of 189 GPa.", "The integral of the spin density's size, which is 0.59 μB per atom, changes by −2.49% when squeezed and by +2.45% when stretched, so d ln m/d ln V is 1.23. The net moment doesn't change.", "The remaining notes are on the crystal's structure and ground state.", "The crystal comes out as a metal with its U, which suits insulators: a U favours moments, and an order of charges or orbitals that would open a gap can be missed."]}, "run_times": {"this_property": ["r²SCAN+U relaxation in a fixed cell, 3 runs (14 atoms, 9×9×9 k-mesh, spin-polarised): from 11 s (1 step) to 16 s (3 steps) on 16 vCPUs (AMD EPYC), summing to 42 s."]}}